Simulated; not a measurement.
{"formula": "Ni2PdTe2", "space_group": "C2/c", "property": "Bader charges", "method": {"name": "r²SCAN, with Bader's analysis of the density", "program": "our DFT code", "known_error": "In our tests on over 100 crystals, our DFT code's and VASP's mean charges of an element differed by 0.01 e in the median, and by about 0.3 e at most, in perchlorates, where our DFT code's match a calculation with all the electrons."}, "notes": ["A Bader charge is not an oxidation state: in a salt it's usually smaller, and in an alloy it also counts how the atoms share the space.", "Our own script averages the atoms' charges, and gives any maximum of the density on a bond between two like atoms of a non-metal or metalloid to those atoms.", "Electrons between the atoms, as in an electride, count as an atom's unless the density has a maximum there.", "The values leave out spin–orbit coupling.", "The remaining notes are on the crystal's structure and ground state.", "The crystal's structure is within 0.1 Å of space group Ibam."], "caution": "The crystal's structure or ground state is in some doubt; see the notes after the results.", "structure": {"cell": {"a": 8.377, "b": 10.272, "c": 5.517, "beta": 131.05}, "sites": [["Ni", "8f", 0.1801, 0.1135, 0.1821], ["Pd", "4e", 0, 0.5004, 0.25], ["Te", "8f", 0.2126, 0.1432, 0.7125]], "relaxed_in": "r²SCAN", "starting_structure": "a calculated one from the Alexandria database"}, "values": {"mean_charges_e": {"Ni": 0.13, "Pd": -0.23, "Te": -0.02}, "mean_basin_volumes_Å3": {"Ni": 12.9, "Pd": 16.6, "Te": 23.6}}, "ground_state": {"method": "r²SCAN", "program": "our DFT code", "energy_above_hull_meV_per_atom": 117, "magnetic_order": "none"}, "notes_on_the_results": {"notes": ["The remaining notes are on the crystal's structure and ground state.", "Another structure of this formula, one built by analogy in space group I4/mmm, lies 54 meV per atom below the crystal."]}, "run_times": {"this_property": ["Our DFT code, r²SCAN single point with Bader charges (10 atoms, 504 k-points): 34 s on 16 vCPUs (Intel Xeon)."]}}